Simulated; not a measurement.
{"formula": "Mn(SO4)2", "space_group": "R3", "property": "relaxed structure and formation energy", "method": {"name": "r²SCAN+U (U = 1.7 eV on Mn)", "program": "dft", "known_error": "On oxides and halides with a U in our tests, it missed measured formation enthalpies by 0.03 eV per atom and volumes by 1% on average. Its competing phases and elements may have used any of our builds. Put on one zero, their energies agreed within 0.13 meV per atom in nine of ten, but about one magnetic run in fifty ended in another state."}, "notes": ["The hull is built from a list of measured and predicted phases of these elements, in the same method. Most of those were relaxed by a learned potential and then loosely by DFT, which in a few left the potential's cell as it was.", "The energies of the metals with a U, and of O₂, F₂ and Cl₂, each have a shift that is fitted to measured formation enthalpies.", "A label such as Mn1 counts that element's sites, in the structure's order.", "The formation energy is relative to Mn's fitted energy, orthorhombic S₈ and O₂'s fitted energy.", "In our tests on oxides, the gap in r²SCAN with a U missed measured ones by 0.5 eV on average, and was about as often too wide as too narrow.", "r²SCAN+U can choose the wrong magnetic order, or give one to a crystal that really has none."], "caution": "Some of these results are doubtful; see the notes after them.", "values": {"formation_energy_eV_per_atom": -1.465, "energy_above_hull_meV_per_atom": 47, "band_gap_eV": 0.97, "gap_is_direct": false, "least_direct_gap_eV": 1.0, "density_g_per_cm3": 3.03, "volume_Å3_per_atom": 12.31, "magnetic_order": "ferromagnetic", "kind_of_order_is_decided_in_this_method": true, "net_moment_μB_per_formula_unit": 3.0, "dimensions_of_bonding": 3, "is_polar": true, "nearest_neighbours_Å": {"S–O": 1.41, "Mn–O": 1.86}, "neighbours": {"Mn1 and Mn2": "6 O at 1.86 to 1.91 Å [MnO₆ octahedron, angles 87 to 94°]", "Mn3": "6 O (3 at 1.91 and 3 at 1.96 Å) [MnO₆ octahedron, angles 82 to 104°]", "S1 and S2": "4 O at 1.41 to 1.52 Å", "O1, O2, O3, O4, O6 and O8": "1 S at 1.49 to 1.52 Å and 1 Mn at 1.86 to 1.96 Å (S–O–Mn 132 to 146°)", "O5 and O7": "1 S at 1.41 Å"}, "lowest_mixture_of_other_formulas": [{"formula": "Mn2(SO4)3", "space_group": "P2_1/c", "share_of_atoms": 0.773, "formation_energy_eV_per_atom": -1.668, "structure_is_from": "the Materials Project"}, {"formula": "SO3", "space_group": "P2_1/c", "share_of_atoms": 0.182, "formation_energy_eV_per_atom": -1.228, "structure_is_from": "the Materials Project"}, {"formula": "O2", "share_of_atoms": 0.045}], "energy_above_that_mixture_meV_per_atom": 47}, "structure": {"cell": {"a": 7.958, "c": 22.226}, "sites": [["Mn", "3a", 0, 0, 0], ["Mn", "3a", 0, 0, 0.2018], ["Mn", "3a", 0, 0, 0.4939], ["S", "9b", 0.0082, 0.2835, 0.0993], ["S", "9b", 0.0439, 0.6706, 0.2646], ["O", "9b", 0.0693, 0.2179, 0.1543], ["O", "9b", 0.0424, 0.8228, 0.5403], ["O", "9b", 0.0321, 0.1997, 0.4362], ["O", "9b", 0.0905, 0.229, 0.0459], ["O", "9b", 0.0765, 0.5258, 0.4284], ["O", "9b", 0.1731, 0.7335, 0.9143], ["O", "9b", 0.1913, 0.7755, 0.3075], ["O", "9b", 0.1951, 0.7508, 0.616]], "relaxed_in": "r²SCAN+U (U = 1.7 eV on Mn)", "before_relaxation": {"source": "a calculated one from the Materials Project", "space_group": "R3", "cell": {"a": 8.283, "c": 22.352}, "sites": [["Mn", "3a", 0, 0, 0], ["Mn", "3a", 0, 0, 0.204], ["Mn", "3a", 0, 0, 0.496], ["S", "9b", 0.0026, 0.2856, 0.0981], ["S", "9b", 0.0454, 0.6725, 0.2665], ["O", "9b", 0.0116, 0.2038, 0.1573], ["O", "9b", 0.0129, 0.7976, 0.5399], ["O", "9b", 0.0265, 0.2019, 0.4368], ["O", "9b", 0.0907, 0.2243, 0.05], ["O", "9b", 0.0914, 0.517, 0.4175], ["O", "9b", 0.1698, 0.7163, 0.9221], ["O", "9b", 0.1854, 0.753, 0.3116], ["O", "9b", 0.1879, 0.7426, 0.6124]]}}, "notes_on_the_results": {"notes": ["DFT reaches this structure both by itself and after a learned potential has taken the relaxation's first steps. No distortion of lower symmetry was looked for, except any that an order of spins or orbitals brings, so the crystal may be unstable against one.", "The crystal's relaxation moved far from the starting structure.", "Through its 6 O, each Mn shares corners with 6 S. Through its 4 O, each S shares corners with 3 Mn.", "No other structure of this formula was found to lie lower.", "Occupations of the d shells' natural orbitals, out of 1 for each spin, with U = 1.7 eV on Mn: Mn1, majority 0.99 × 3, 0.49 × 2 and minority 0.28 × 2, 0.13, 0.12 × 2; Mn2, majority 0.99 × 3, 0.46 × 2 and minority 0.30 × 2, 0.14, 0.13 × 2; Mn3, majority 0.99 × 3, 0.53 × 2 and minority 0.25 × 2, 0.11 × 3.", "The band gap runs from the top of the valence bands at a point near k = (0, 0, 0.67) in the minority spin to the bottom of the conduction bands at the zone-boundary point k = (0, 0.5, 1) in the other. The least direct gap within one spin lies at the zone-boundary point k = (0, 0.5, 1). Here k is in the reciprocal axes of the conventional cell."]}, "run_times": {"relaxation_and_ground_state": ["The learned potential PET-OMat, first guess at the structure, which DFT may not use (33 atoms): 11 s on 4 vCPUs (Intel Xeon).", "r²SCAN+U single point, 32 runs (spin-polarised): from 10 s (33 atoms, 25 k-points) to 84 s (66 atoms, 32 k-points, light settings) on 16 vCPUs, summing to 22 min.", "r²SCAN+U search for the lowest filling of the orbitals, 2 runs (33 atoms, 9 k-points, spin-polarised, light settings): 7.2 to 7.8 min each on 4 vCPUs (Intel Xeon).", "r²SCAN+U relaxation, 2 runs (33 atoms, spin-polarised): 29 s (25 k-points, 8 steps) and 75 s (4×4×4 k-mesh, 7 steps) on 16 vCPUs (Intel Xeon).", "r²SCAN+U single point (33 atoms, 4×4×4 k-mesh, light settings): 38 s on 16 vCPUs (Intel Xeon).", "r²SCAN+U single point with band energies, 2 runs (33 atoms, 100 k-points, spin-polarised): 40 s (bands at 14 k-points) and 1.8 min (bands at 71 k-points) on 16 vCPUs (Intel Xeon).", "Together these used 8.0 vCPU-hours."]}}